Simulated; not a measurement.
{"formula": "CoAlF5", "space_group": "Immm", "property": "orbital make-up of the electronic states", "method": {"name": "r²SCAN+U (U = 2.3 eV on Co), with Löwdin's projections of the states", "program": "our DFT code", "known_error": "In our tests on eleven compounds of Cr to Ni, VASP's U, which acts on other orbitals than our DFT code's, gave the d states 1 to 9 points more of the valence edge, in one made the lowest empty state another band's, and moved the d states' centre up by up to 0.4 eV and the anion's p down by up to 0.6 in the five where those were compared, while another choice of orbitals often changes a share by 10 to 60% of itself."}, "notes": ["Our DFT code projects the states on free atoms' orbitals, made orthogonal by Löwdin's method, and our own script averages over energy, so counts and shares are approximate.", "A shell's centre is the mean energy of the middle 80% of its filled states, over all its element's atoms, and its marks are the means around their 10% and 90% points. Its count includes its share of the bonds, so a formally empty shell has one too.", "What a shell has below the lowest energy that is counted, as in the 2s bands of N, O and F, is left out, so its count can be short.", "Energies are from the valence-band top, and states are counted down to −12 eV. A shell may have gaps between its marks, so its centre is a mean and needn't be a level. Weight in a distant band can pull a mark far out, and the centre too.", "The U lowers the filled states of the shell that it acts on and raises the empty ones, so these figures depend on its size.", "The shares of the highest filled and the lowest empty state are means over any states that are degenerate with them. Those within 0.3 eV can differ, since a flatter band nearby can outweigh that state.", "Most metals' empty p shells aren't projected on, so their neighbours' counts and shares take in part of that weight.", "The remaining notes are on the crystal's structure and ground state.", "In our tests on five chlorides and bromides, the gap in r²SCAN with a U was up to 1.5 eV too narrow. We have tested no fluoride, whose gap may be several eV too narrow.", "r²SCAN+U can choose the wrong magnetic order, or give one to a crystal that really has none."], "caution": "The crystal's structure or ground state is in some doubt; see the notes after the results.", "structure": {"cell": {"a": 3.533, "b": 6.147, "c": 7.45}, "sites": [["Co", "2a", 0, 0, 0], ["Al", "2c", 0.5, 0.5, 0], ["F", "2d", 0.5, 0, 0.5], ["F", "4h", 0, 0.2968, 0.5], ["F", "4i", 0, 0, 0.2605]], "relaxed_in": "r²SCAN+U (U = 2.3 eV on Co)", "starting_structure": "a calculated one from the Materials Project"}, "values": {"filled_shells": {"Co 3d": {"electrons_per_atom": 7.1, "centre_eV": -2.23, "lower_mark_eV": -5.2, "upper_mark_eV": -0.2}, "Al 3p": {"electrons_per_atom": 0.5, "centre_eV": -5.46, "lower_mark_eV": -7.1, "upper_mark_eV": -3.2}, "F 2p": {"electrons_per_atom": 5.7, "centre_eV": -3.97, "lower_mark_eV": -6.3, "upper_mark_eV": -2.2}}, "shares_within_0.3_eV_of_the_valence_band_top_percent": {"Co 3d": 84, "F 2p": 15}, "shares_within_0.3_eV_of_the_conduction_band_bottom_percent": {"Co 3d": 96, "F 2p": 3}, "shares_of_the_highest_filled_state_percent": {"Co 3d": 83, "F 2p": 16}, "shares_of_the_lowest_empty_state_percent": {"Co 3d": 97, "F 2p": 3}}, "ground_state": {"method": "r²SCAN+U", "program": "our DFT code", "energy_above_hull_meV_per_atom": null, "magnetic_order": "antiferromagnetic"}, "notes_on_the_results": {"notes": ["The remaining notes are on the crystal's structure and ground state.", "The electrons with a U may settle in several states, and this is the lowest that a search found in this cell.", "The search for the ground state also went on from the structure and moments of another calculation of this crystal, which had ended lower than its usual starts, and whose times aren't counted here. That calculation began from the same starting structure."]}, "run_times": {"this_property": ["Our DFT code, r²SCAN+U single point with density of states (14 atoms, 144 k-points, 1,296-point k-mesh for the density of states, spin-polarised): 1.8 min on 16 vCPUs (Intel Xeon)."]}}